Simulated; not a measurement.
{"formula": "AgSc(SO4)2", "space_group": "C2/m", "property": "spin–orbit splittings at the band edges", "method": {"name": "r²SCAN with spin–orbit coupling", "program": "dft", "known_error": "In our tests on 11 semiconductors with no atom heavier than tellurium, r²SCAN's split-off energies were typically 5% under the measured ones (in Carrier and Wei, arXiv:cond-mat/0403409), while its gaps are usually too narrow, and its spin splittings have had only one test against measurement (Sakano et al., arXiv:1205.3005)."}, "notes": ["The bands, and so the gap, were made self-consistent with spin–orbit coupling, with no atom moved.", "The crystal has an inversion, which with time reversal keeps every level twofold, so no band's spins are split.", "Coordinates of k are in the reciprocal axes of the conventional cell.", "The remaining notes are on the crystal's structure and ground state.", "r²SCAN puts Cu's and Ag's filled d levels too high, so such a compound's gap is typically 0.8 to 1.5 eV too narrow, and can close."], "structure": {"cell": {"a": 8.398, "b": 5.345, "c": 7.347, "beta": 92.75}, "sites": [["Ag", "2a", 0, 0, 0], ["Sc", "2c", 0, 0, 0.5], ["S", "4i", 0.3458, 0, 0.2738], ["O", "4i", 0.2309, 0, 0.4206], ["O", "4i", 0.2692, 0, 0.0933], ["O", "8j", 0.0507, 0.2745, 0.7004]], "relaxed_in": "r²SCAN", "starting_structure": "a calculated one from the Alexandria database"}, "values": {"r²SCAN_gap_without_the_coupling_eV": 3.62, "r²SCAN_gap_with_the_coupling_eV": 3.58, "valence_top_at": "near k = (1, 0.11, −0.5)", "conduction_bottom_at": "zone-boundary point k = (1, 0, −0.5)", "valence_spin_splitting_meV": 0, "valence_spin_splitting_coefficient_α_eV_Å": 0, "conduction_spin_splitting_meV": 0, "conduction_spin_splitting_coefficient_α_eV_Å": 0}, "ground_state": {"method": "r²SCAN", "program": "dft", "energy_above_hull_meV_per_atom": 15, "magnetic_order": "none"}, "notes_on_the_results": {"notes": ["Without the coupling, neither edge is a threefold level that lies clear of the other bands, so no split-off energy is given."]}, "run_times": {"this_property": ["r²SCAN+SOC single point with band energies (12 atoms, 63 k-points, with a search for the band edges over many further k-points): 12 s on 16 vCPUs (AMD EPYC)."]}}